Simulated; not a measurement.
{"formula": "La2MgTiO6", "space_group": "P2_1/c", "property": "point defect", "of": {"defect": "O vacancy", "site": ["O", "4e", 0.3341, 0.2212, 0.0421]}, "method": {"name": "r²SCAN supercell at one k-point, searched from several starting structures in PBEsol, corrected for its size, and set against HSE06's band edges", "program": "VASP 6.6.1, with our DFT code for the band edges and the permittivity, and pydefect 0.10.1 for the correction", "known_error": "Seven anion vacancies' levels were 0.6 eV from measured ones on average; formation energies were 0.5 eV off for Schottky and Frenkel pairs, nearly all in halides, and a like calculation of neutral oxygen vacancies was 0.8 eV off."}, "notes": ["In such a compound of Ti, HSE06's gap may be too wide as well as too narrow, and the levels' depths err with it. The edges' error also passes into the formation energies of charged states, and of those with a shallow or localised carrier.", "The remaining notes are on the crystal's structure and ground state.", "In a wide-gap oxide of Ti, V, Nb, Ta, Mo or W, the gap in r²SCAN is typically 0 to 15% below the measured edge of absorption, by our tests."], "caution": "Some of these results are doubtful; see the notes after them.", "structure": {"cell": {"a": 5.559, "b": 5.587, "c": 9.624, "beta": 125.19}, "sites": [["La", "4e", 0.2562, 0.032, 0.7495], ["Mg", "2a", 0, 0, 0], ["Ti", "2d", 0.5, 0, 0.5], ["O", "4e", 0.1795, 0.0172, 0.257], ["O", "4e", 0.2635, 0.7087, 0.0404], ["O", "4e", 0.3341, 0.2212, 0.0421]], "relaxed_in": "r²SCAN", "starting_structure": "a measured one from the Crystallography Open Database"}, "values": {"host_band_gap_eV": 4.94, "stable_charges": [2, 1, 0], "further_charges_may_be_stable": true, "transition_levels": [{"charges": "+2/+1", "above_valence_band_eV": 3.36, "below_conduction_band_eV": 1.58}, {"charges": "+1/0", "above_valence_band_eV": 4.0, "below_conduction_band_eV": 0.94}], "formation_energy_with_fermi_level_at_valence_band_top_eV": {"+2": -6.39, "+1": -3.03, "0": 0.97}, "formation_energy_with_fermi_level_in_mid_gap_eV": -1.45, "growth_for_these_energies": {"favours_the_defect": "most", "chemical_potentials_from_elements_at_0_K_eV": {"O": -5.56}, "in_equilibrium_with": ["solid MgO from the Materials Project", "solid La₂O₃ from the Materials Project", "solid Ti₂O from the Materials Project"]}, "opposite_growth": {"chemical_potentials_from_elements_at_0_K_eV": {"O": -1.1}, "in_equilibrium_with": ["O₂ gas at 1000 K and 1 bar"], "adds_to_formation_energy_eV": 4.46}, "unpaired_electrons": {"+2": 0, "+1": 1, "0": 0}, "capture_of_a_carrier": {"charge_before": 1, "captures": "hole", "zero_phonon_line_eV": 3.36, "relaxation_energy_eV": 0.91, "mean_phonon_energy_meV": 58, "huang_rhys_factor": 15.7, "classical_barrier_to_nonradiative_capture_eV": 1.65, "emission_peak_if_radiative_eV": 2.45, "emission_width_at_300_K_eV": 0.6}}, "ground_state": {"method": "r²SCAN", "program": "our DFT code", "energy_above_hull_meV_per_atom": 0, "magnetic_order": "none"}, "notes_on_the_results": {"notes": ["Charges from +2 to 0 were calculated, in a supercell of 80 atoms whose images lie 11.1 Å apart. There, at one mean-value k-point, away from Γ, VASP relaxed eight defect structures with PBEsol, and then, with r²SCAN, the best at each charge that the defect held. A relaxation stops, often at its first step in the second functional, once it is predicted to gain under 4 meV more in the first or 8 meV in the second, and that gain is counted. One that runs out of steps may have up to 50 meV left. The size correction (after Kumagai and Oba) uses a static permittivity of 30 to 33 by axis. Of three sites it is on the one that is lowest at a charge of +2, by 0.05 and 0.07 eV in PBEsol. Its other charges were started only there, and on another site its levels may differ.", "Aligned by the mean electrostatic potential, HSE06's valence-band top lies 0.71 eV below r²SCAN's, and its conduction-band bottom 0.55 eV above r²SCAN's, whose gap is 3.68 eV with the supercell's settings. Unless it is said below, a deep level stays put while those edges move, so its depth changes by that edge's shift.", "At a charge of +2, its nearest Ti (at first 1.97 Å away) moves about 0.2 Å outwards, and its nearest Mg (at first 2.07 Å away) moves about 0.15 Å outwards. At a charge of +1, with one unpaired electron and 43% of the atoms' spin on one Ti and one La, its nearest Ti (at first 1.97 Å away) moves about 0.1 Å outwards, and its nearest Mg (at first 2.07 Å away) moves about 0.1 Å outwards. At a charge of 0, its nearest Ti (at first 1.97 Å away) moves about 0.05 Å outwards, and its nearest Mg (at first 2.07 Å away) moves by under 0.05 Å on average.", "At a charge of +1 the defect can capture a hole from the valence-band top, which frees 3.36 eV. The atoms then move, by 2.4 amu^½ Å in mass-weighted distance, and give 0.91 eV to phonons, so the emission peaks at 2.45 eV. Of that relaxation, 0.33 eV is the correction for the cell's size, mostly for the ions' polarisation beyond it. The motion and its forces are only those within the cell. By the forces that set off that motion, the phonons' mean energy is 58 meV, and so the Huang–Rhys factor is 16. That makes the band 0.54 eV wide at half its height in the cold, and 0.60 eV at 300 K. The two states' parabolas cross 1.6 eV up, which is the classical barrier to capture without light. Any error in HSE06's gap passes into these energies. Stiff modes rule the phonons' mean energy, so the Huang–Rhys factor is a lower bound. The hole is taken from its band's edge, though by this method it first traps itself in this crystal, by 0.38 eV, which would lower the zero-phonon line by as much. In our tests in GaN, this method's emission peaks were 0.15 to 0.9 eV too low.", "No run was made at a negative charge, since the search stops where PBEsol shows no level of the defect's own for more electrons, so such a state isn't ruled out.", "O₂ is taken as no richer than at 1000 K and 1 bar, and all else is at 0 K. With the Fermi level less than 3.19 eV above the valence-band top its energy is below zero, so it would form until it had pushed the Fermi level back."]}, "run_times": {"this_property": ["Our DFT code, r²SCAN single point (20 atoms, 36 k-points): 18 s on 4 vCPUs (AMD EPYC).", "Our DFT code, HSE06 single point with band energies (20 atoms, 24 k-points, bands at 3 k-points): 62 s on 16 vCPUs (AMD EPYC).", "Our DFT code, r²SCAN single point with band energies (20 atoms, 72 k-points, bands at 4 k-points): 31 s on 4 vCPUs (AMD EPYC).", "Our DFT code, r²SCAN DFPT Γ-point phonons, permittivity and Born charges with their ground state (20 atoms, 36 k-points, further k-points of its own for the field's response): 52 s on 16 vCPUs (AMD EPYC).", "pydefect, finite-size charge corrections, 9 runs: 2 to 3 s each on 4 vCPUs, summing to 19 s.", "Its runs, timed or not, include those on the perfect crystal, and any on an element, but not those behind its hull of competing phases."]}}